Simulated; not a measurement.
{"material": "amorphous Sn₆₈In₁₅Ge₁₂Si₅ oxide", "family": "amorphous oxide semiconductors", "design": {"base": "Sn", "second": "Si", "second_percent": 5, "third": "Ge", "third_percent": 12, "fourth": "In", "fourth_percent": 15}, "nominal_atomic_percent": {"Ge": 4.1, "In": 5.13, "O": 65.81, "Si": 1.71, "Sn": 23.25}, "method": "One cell of this glass, which learned potentials quenched from the melt and DFT then relaxed. One cell's values scatter about the glass's. Springs kept the hot anions from pairing. So fast a quench leaves more disorder than a real glass has, and the composition may really crystallise or unmix. VASP then calculated the cells in r²SCAN+rVV10 at one k-point, without spin. A cell counts as relaxed if no force is over 0.15 eV/Å. A learned potential proposes how the ions follow a strain or a field, and directions in which it slides are pinned. That can leave one cell's modulus a fifth too high. The moduli are Voigt's averages, an upper bound. Neighbours are counted within 1.32 times the cation's usual distance to its three nearest anions, and their means are over the cations. The mean bond length averages each kind of bond's median. The formation energy is from the elements' crystals and molecules, whose runs had their own cutoff and k-meshes, with no correction. The electrons' responses are plain r²SCAN's. The spectrum is of independent electrons on a finer mesh, with the empty bands raised by HSE06's shift. Tauc's line is fitted where α is 30,000 to 200,000 per cm, and no gap is given where it ends well below the cells' lowest transitions. The index is at 633 nm, from ε∞ in a finite field, with that spectrum's dispersion.", "check_against_measurements": {"summary": "Against measurements on dense films and bulk glasses of oxides and oxynitrides, this method's mean error, and its root-mean-square error in a change, were: density 1% low and 5% (45 cases); Young's modulus 18% low and 21% (29 cases); index 1% high and 3% (34 cases); dielectric constant κ 3% low and 37% (76 cases); Tauc gap 13% low and 23% (31 cases, and 1 with no value). Over amorphous materials of all sorts, they were 1% high and 2% for 50 bond lengths, and 1% high and 13% for 53 coordination numbers. No formation energy or thermal conductivity was compared.", "properties": {"density": {"bar": "met", "least_change_taken_as_resolved": "12%"}, "Young's modulus": {"bar": "missed, with an error in a change of 21% (23% among films), against a bar of 11% and 64% for predicting no change", "least_change_taken_as_resolved": "26%"}, "refractive index": {"bar": "missed, with an error in a change of 4.1% among films, against a bar of 3.5% and 19% for predicting no change", "least_change_taken_as_resolved": "7%"}, "dielectric constant κ": {"bar": "missed, with an error in a change of 37% (45% among films), against a bar of 15% and 90% for predicting no change", "least_change_taken_as_resolved": "57%"}, "mean bond length": {"bar": "missed, with an error in a change of 2.7% among films, against a bar of 2% and 22% for predicting no change", "least_change_taken_as_resolved": "4%"}, "mean coordination number": {"bar": "missed, with an error in a change of 13% (15% among films), against a bar of 10% and 69% for predicting no change", "least_change_taken_as_resolved": "17%"}}}, "atoms_in_the_cell": {"Ge": 4, "In": 6, "O": 67, "Si": 2, "Sn": 23}, "density_g_per_cm3": 6.127, "youngs_modulus_gpa": 116.544, "mean_coordination": 5.6, "mean_bond_length_angstrom": 2.046, "formation_energy_ev_per_atom": -1.806, "bulk_modulus_gpa": 105.344, "shear_modulus_gpa": 44.293, "failures": [], "structure_from_the_learned_potential": {"cubic_cell_side_angstrom": 10.954, "positions_angstrom": {"Ge": [[9.998, 0.746, 9.967], [0.291, 10.525, 2.894], [0.139, 6.789, 3.938], [5.701, 4.26, 1.669]], "In": [[2.466, 1.384, 9.607], [2.78, 8.538, 4.358], [1.503, 3.747, 5.25], [0.957, 0.6, 5.91], [8.325, 9.477, 0.749], [0.736, 6.502, 0.942]], "O": [[2.356, 1.536, 4.517], [6.473, 2.162, 10.532], [8.033, 7.44, 0.317], [5.513, 3.456, 8.259], [1.236, 3.472, 3.157], [3.626, 3.497, 5.702], [8.616, 3.792, 5.754], [4.937, 6.093, 6.899], [6.315, 2.865, 2.634], [2.028, 8.336, 0.304], [4.116, 10.156, 1.074], [1.607, 6.484, 2.913], [10.744, 10.283, 10.718], [1.912, 9.596, 6.183], [1.5, 7.584, 8.194], [0.979, 0.865, 1.995], [2.245, 1.072, 7.424], [5.905, 5.958, 2.156], [9.613, 10.085, 2.318], [4.556, 9.55, 4.213], [9.755, 0.885, 8.077], [3.913, 7.925, 2.094], [10.487, 9.41, 7.987], [7.43, 4.198, 0.841], [3.994, 6.682, 4.526], [1.341, 7.182, 5.287], [10.02, 6.648, 7.605], [3.698, 5.764, 9.031], [1.058, 5.054, 10.08], [5.091, 4.359, 10.95], [9.992, 8.009, 4.843], [0.451, 1.902, 9.951], [10.534, 7.402, 10.292], [2.289, 10.179, 9.314], [10.797, 5.106, 4.534], [8.194, 9.547, 6.051], [10.946, 2.418, 5.866], [8.876, 2.374, 2.976], [4.055, 4.079, 2.57], [6.708, 6.068, 9.123], [10.579, 4.522, 1.175], [6.056, 5.1, 4.765], [8.385, 10.737, 9.961], [9.276, 2.073, 0.075], [10.497, 10.771, 4.542], [7.892, 2.726, 8.491], [10.072, 6.901, 2.405], [6.878, 10.562, 4.119], [2.767, 5.783, 0.844], [4.618, 8.158, 10.389], [2.774, 2.546, 0.496], [1.294, 9.15, 3.083], [6.817, 0.047, 7.519], [4.751, 8.83, 7.458], [6.22, 2.192, 5.369], [7.003, 0.093, 1.464], [8.375, 4.959, 3.268], [4.413, 0.623, 9.002], [4.592, 0.18, 6.192], [8.888, 4.935, 9.813], [6.345, 7.731, 5.4], [7.674, 8.393, 8.62], [7.618, 8.419, 2.731], [10.654, 3.86, 8.259], [1.979, 5.013, 6.849], [4.339, 1.229, 2.991], [2.854, 3.319, 8.885]], "Si": [[5.42, 6.425, 5.352], [3.639, 8.633, 0.644]], "Sn": [[7.249, 3.568, 4.4], [5.389, 10.454, 2.609], [7.934, 6.532, 2.132], [3.632, 6.047, 2.634], [3.385, 10.356, 7.633], [0.727, 5.66, 8.201], [9.422, 2.75, 7.158], [6.129, 1.529, 8.632], [0.835, 8.894, 9.697], [5.09, 7.224, 8.715], [10.164, 3.905, 3.016], [10.442, 3.686, 10.325], [7.651, 2.042, 1.289], [3.126, 4.391, 10.521], [8.708, 9.513, 4.108], [8.531, 10.068, 7.979], [0.241, 8.189, 6.593], [2.506, 2.074, 2.429], [4.35, 1.76, 4.996], [6.898, 4.139, 9.757], [3.88, 4.398, 7.479], [6.043, 9.686, 5.825], [8.7, 6.882, 9.356]]}}, "structure_relaxed_by_dft": {"cubic_cell_side_angstrom": 10.945, "positions_angstrom": {"Ge": [[9.98, 0.753, 9.952], [0.295, 10.521, 2.892], [0.137, 6.784, 3.939], [5.688, 4.25, 1.668]], "In": [[2.468, 1.386, 9.598], [2.776, 8.529, 4.369], [1.506, 3.76, 5.241], [0.948, 0.609, 5.911], [8.349, 9.478, 0.727], [0.741, 6.497, 0.948]], "O": [[2.356, 1.515, 4.505], [6.464, 2.15, 10.542], [8.028, 7.436, 0.312], [5.513, 3.445, 8.253], [1.24, 3.468, 3.15], [3.631, 3.492, 5.687], [8.58, 3.813, 5.777], [4.949, 6.081, 6.894], [6.307, 2.857, 2.637], [2.022, 8.327, 0.305], [4.109, 10.161, 1.056], [1.615, 6.47, 2.921], [10.699, 10.261, 10.709], [1.905, 9.591, 6.183], [1.504, 7.583, 8.193], [0.989, 0.866, 1.982], [2.244, 1.08, 7.414], [5.888, 5.956, 2.15], [9.61, 10.065, 2.315], [4.543, 9.557, 4.211], [9.753, 0.885, 8.047], [3.915, 7.933, 2.098], [10.475, 9.403, 7.986], [7.423, 4.2, 0.846], [3.993, 6.683, 4.526], [1.34, 7.165, 5.296], [10.015, 6.639, 7.598], [3.69, 5.763, 9.021], [1.061, 5.051, 10.077], [5.085, 4.348, 10.935], [9.985, 8.01, 4.84], [0.449, 1.899, 9.935], [10.525, 7.393, 10.286], [2.278, 10.173, 9.312], [10.785, 5.101, 4.541], [8.188, 9.547, 6.043], [10.93, 2.433, 5.84], [8.867, 2.36, 2.991], [4.038, 4.066, 2.572], [6.705, 6.06, 9.119], [10.579, 4.509, 1.181], [6.048, 5.098, 4.745], [8.357, 10.75, 9.936], [9.272, 2.07, 0.092], [10.482, 10.771, 4.539], [7.901, 2.72, 8.502], [10.064, 6.889, 2.399], [6.872, 10.56, 4.109], [2.778, 5.787, 0.844], [4.612, 8.146, 10.379], [2.767, 2.55, 0.489], [1.297, 9.139, 3.083], [6.81, 0.052, 7.509], [4.74, 8.82, 7.46], [6.218, 2.183, 5.364], [7.007, 0.082, 1.459], [8.369, 4.953, 3.269], [4.409, 0.62, 8.997], [4.587, 0.184, 6.195], [8.883, 4.932, 9.826], [6.34, 7.738, 5.399], [7.68, 8.388, 8.616], [7.607, 8.395, 2.745], [10.642, 3.867, 8.251], [1.988, 5.014, 6.84], [4.345, 1.222, 2.974], [2.851, 3.316, 8.868]], "Si": [[5.421, 6.423, 5.347], [3.631, 8.632, 0.641]], "Sn": [[7.242, 3.564, 4.398], [5.383, 10.434, 2.595], [7.925, 6.52, 2.121], [3.641, 6.048, 2.632], [3.375, 10.347, 7.629], [0.74, 5.657, 8.194], [9.418, 2.757, 7.148], [6.13, 1.518, 8.648], [0.829, 8.887, 9.694], [5.086, 7.214, 8.705], [10.157, 3.895, 3.022], [10.436, 3.684, 10.318], [7.645, 2.03, 1.301], [3.123, 4.393, 10.506], [8.699, 9.504, 4.102], [8.521, 10.066, 7.966], [0.243, 8.188, 6.59], [2.517, 2.079, 2.423], [4.348, 1.749, 4.984], [6.894, 4.133, 9.755], [3.884, 4.389, 7.468], [6.032, 9.69, 5.817], [8.701, 6.871, 9.343]]}}, "run_times": ["melt and quench on the learned potential PET-MAD-S 1.6 (with VASP's single points, to correct its pressure), 6 runs (97 to 102 atoms): 3,244 to 4,817 s each on 16 vCPUs (AMD EPYC).", "r²SCAN+rVV10 relaxation in VASP, 6 runs (97 to 102 atoms): 732 to 5,259 s each on 16 vCPUs (AMD EPYC, Intel Xeon).", "r²SCAN response to a field in VASP, 4 runs (97 to 102 atoms): 1,482 to 2,466 s each on 16 vCPUs (AMD EPYC, Intel Xeon).", "r²SCAN+rVV10 force constants in VASP, 4 runs (97 to 102 atoms): 1,619 to 2,168 s each on 16 vCPUs (AMD EPYC).", "r²SCAN+rVV10 elastic constants in VASP, 6 runs (97 to 102 atoms): 1,881 to 2,838 s each on 16 vCPUs (AMD EPYC, Intel Xeon).", "HSE06 levels in VASP, 4 runs (97 to 102 atoms): 203 to 355 s each on 16 vCPUs (AMD EPYC, Intel Xeon).", "r²SCAN optical spectrum in VASP, 4 runs (97 to 102 atoms): 1,233 to 2,564 s each on 16 vCPUs (AMD EPYC, Intel Xeon)."]}